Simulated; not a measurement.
{"formula": "RuP3", "space_group": "P-1", "property": "point defect", "of": {"defect": "P vacancy", "site": ["P", "2i", 0.1604, 0.7815, 0.3424]}, "method": {"name": "HSE06 supercell at one k-point, with the atoms held where r²SCAN left them after a search in PBEsol, and corrected for its size, with a higher spin's energy counted from its closed shell's by a second code", "program": "VASP 6.6.1, with our DFT code for the band gap and the permittivities, our DFT code for the energy of a higher spin against its closed shell, and pydefect 0.10.1 for the correction", "known_error": "This sort of defect wasn't checked systematically, but donors' levels deeper than 0.1 eV were 0.3 eV from measured ones on average, and anion vacancies' 0.5 eV. None of those checks against measurement had a state whose energy was counted from its closed shell's by a second code, as one is here."}, "notes": ["This method has missed carriers that trap themselves on low-spin Co in its oxides, so it may miss one on Ru here, and a level near a band edge may in truth be deeper.", "The remaining notes are on the crystal's structure and ground state.", "The gap in r²SCAN is typically 20 to 30% too narrow, by our tests."], "caution": "Some of these results are doubtful; see the notes after them.", "structure": {"cell": {"a": 5.895, "b": 5.953, "c": 8.118, "alpha": 68.66, "beta": 70.26, "gamma": 72.78}, "sites": [["Ru", "2i", 0.2232, 0.3664, 0.0437], ["Ru", "2i", 0.2726, 0.0699, 0.6278], ["P", "2i", 0.1604, 0.7815, 0.3424], ["P", "2i", 0.1774, 0.6619, 0.7658], ["P", "2i", 0.1825, 0.0519, 0.9409], ["P", "2i", 0.3068, 0.4713, 0.5521], ["P", "2i", 0.3297, 0.0814, 0.3195], ["P", "2i", 0.3476, 0.6832, 0.0855]], "relaxed_in": "r²SCAN", "starting_structure": "a calculated one from the Materials Project"}, "values": {"host_band_gap_eV": 1.93, "stable_charges": null, "transition_levels": [{"charges": "+1/0", "above_valence_band_eV": null, "below_conduction_band_eV": null}, {"charges": "0/-1", "above_valence_band_eV": null, "below_conduction_band_eV": null}, {"charges": "-1/-2", "above_valence_band_eV": 1.55, "below_conduction_band_eV": 0.38}, {"charges": "-2/-3", "above_valence_band_eV": null, "below_conduction_band_eV": null}]}, "ground_state": {"method": "r²SCAN", "program": "our DFT code", "energy_above_hull_meV_per_atom": 0, "magnetic_order": "none"}, "notes_on_the_results": {"notes": ["Charges from +3 to −3 were calculated, in a supercell of 64 atoms whose images lie 9.5 Å apart. There, at one mean-value k-point, away from Γ, VASP relaxed 24 defect structures with PBEsol, and then, with r²SCAN, the best at each charge that the defect held. A relaxation stops, often at its first step in the second functional, once it is predicted to gain under 4 meV more in the first or 8 meV in the second, and that gain is counted. One that runs out of steps may have up to 50 meV left. The size correction (after Kumagai and Oba) uses a static permittivity of 20 to 21 by axis. Of three sites it is on the one that is lowest at a charge of +1, by 0.02 and 0.86 eV in PBEsol. Its other charges were started only there, and on another site its levels may differ. Of the six sites that P has, only three were calculated.", "VASP then ran HSE06 on five of the defect's structures and on the perfect cell, with the atoms held. Those are the states that were stable in r²SCAN or might become so, and the hybrid hasn't tested any other charge. The valence-band top is the perfect cell's highest level, moved by r²SCAN's step from its k-point to the true top, and the gap of 1.9 eV is HSE06's by our DFT code.", "The level (−1/−2) lies 1.55 eV above the valence-band top and 0.38 eV below the conduction-band bottom.", "At a charge of +1, its 3 nearest P (at first 2.20 Å away) move by up to 0.3 Å outwards and 0.2 Å inwards, and its nearest Ru (at first 2.40 Å away) moves about 0.1 Å outwards. At a charge of 0, with one unpaired electron and 61% of the atoms' spin on one Ru, its 3 nearest P (at first 2.20 Å away) move by up to 0.3 Å outwards and 0.2 Å inwards, and its nearest Ru (at first 2.40 Å away) moves about 0.15 Å outwards. At a charge of −1, with two unpaired electrons and 52% of the atoms' spin on one Ru and one P, its 3 nearest P (at first 2.20 Å away) move by up to 0.3 Å outwards and 0.2 Å inwards, and its nearest Ru (at first 2.40 Å away) moves about 0.15 Å outwards. At a charge of −2, with one unpaired electron and 59% of the atoms' spin on one Ru and two P, its 3 nearest P (at first 2.20 Å away) move about 0.05 Å inwards, and its nearest Ru (at first 2.40 Å away) moves about 0.1 Å outwards. At a charge of −3, with two unpaired electrons and 45% of the atoms' spin on two P, its 3 nearest P (at first 2.20 Å away) move by up to 0.2 Å inwards, and its nearest Ru (at first 2.40 Å away) moves about 0.15 Å outwards.", "Where a closed shell's last filled and first empty orbitals lay close in energy and were at least partly localised, our DFT code relaxed it in r²SCAN both without spin and as a triplet. For the charge of −3, where they lay 0.37 eV apart, the triplet was then relaxed in VASP too, and there it lies 0.30 eV higher than the closed shell once the spread carriers have moved with the band edges (0.07 eV lower before). So the spin at −3 is unsure in r²SCAN. Our DFT code then ran HSE06 on both spins, each held at its own structure in r²SCAN. The higher spin's energy is VASP's for the closed shell plus our DFT code's difference, and its atoms' spins are our DFT code's, by Hirshfeld's partition. In HSE06 the triplet at −3 is 0.13 eV lower than the closed shell, and takes its place. That is too near for HSE06 to settle the spin. No state with opposed spins and no net moment was sought.", "Each charge's spin was chosen at a k-point that splits degenerate levels, and in PBEsol unless another came close there or a triplet was run as above, so a higher one may be the true one.", "The study in r²SCAN has these doubts, which the hybrid hasn't tested. A separate search, for the crystal's doping limits, found this defect lower, with a formation energy at the valence-band top of 4.16 eV at a charge of −1 and 5.82 eV at −2, though perhaps on another site. So a stable charge or a level may be missing or wrong here.", "In r²SCAN another spin lay about as low at a charge of −2. The hybrid wasn't run with that spin, so such a charge may be more stable than it seems here.", "The charge −2 is stable by only 0.09 eV, which is within this method's error, so it may not be stable at all.", "At some charges this defect may have a lower structure than the one that is described here, on this site or another. So the values that this is likeliest to change aren't given, and the others are for the structures that were found."]}, "run_times": {"this_property": ["Our DFT code, r²SCAN single point (16 atoms, 48 k-points): 12 s on 4 vCPUs (AMD EPYC).", "Our DFT code, HSE06 single point with band energies (16 atoms, 75 k-points, bands at 5 k-points): 6.0 min on 16 vCPUs (AMD EPYC).", "Our DFT code, r²SCAN single point with band energies (16 atoms, 75 k-points, bands at 4 k-points): 7 s on 16 vCPUs (AMD EPYC).", "Our DFT code, r²SCAN DFPT Γ-point phonons, permittivity and Born charges with their ground state (16 atoms, 112 k-points, further k-points of its own for the field's response): 2.4 min on 16 vCPUs (AMD EPYC).", "pydefect, finite-size charge corrections, 36 runs: 2 to 4 s each on 4 vCPUs, summing to 83 s.", "Our DFT code, r²SCAN relaxation of a supercell's atoms, to compare its spins, 2 runs (63 atoms, 1 k-point): 44 s (3 steps) and 4.5 min (spin-polarised, 7 steps) on 4 vCPUs (Intel Xeon).", "Our DFT code, HSE06 single point of a supercell, to compare its spins, 2 runs (63 atoms, 1 k-point): 3.1 min and 4.5 min (spin-polarised) on 4 vCPUs (Intel Xeon).", "Its runs, timed or not, include those on the perfect crystal, and the semilocal search for the defect's structures."]}}